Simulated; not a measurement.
{"formula": "Ba4PtAu2", "space_group": "C2/m", "property": "relaxed structure and formation energy", "method": {"name": "r²SCAN", "program": "our DFT code", "known_error": "On alloys and other crystals with few anions or none in our tests, it missed measured formation enthalpies by 0.05 eV per atom and volumes by 1.5% on average. Its competing phases and elements may have used any of our builds. Put on one zero, their energies agreed within 0.13 meV per atom in nine of ten, but about one magnetic run in fifty ended in another state."}, "notes": ["A learned potential took the relaxation's first steps, and DFT finished it. No distortion of lower symmetry was looked for, except any that an order of spins or orbitals brings, so the crystal may be unstable against one.", "The values with spin–orbit coupling rest on a further run, with no atom moved. All the others leave it out. In our tests on six compounds, our DFT code and VASP differed by 0.01 eV per atom on average in the coupling's effect on the formation energy.", "The hull is built from a list of measured and predicted phases of these elements, in the same method. Most of those were relaxed by a learned potential and then loosely by DFT, which in a few left the potential's cell as it was.", "In our tests the cohesive energies of 22 transition metals missed by 0.4 eV per atom on average, and a compound carries its elements' errors in proportion.", "The states at the Fermi level are averaged over about 0.1 eV.", "A label such as Ba1 counts that element's sites, in the structure's order.", "The formation energy is relative to bcc Ba, fcc Pt and fcc Au.", "Our list of phases has no other structure of this formula, so none was compared."], "values": {"formation_energy_eV_per_atom": -0.71, "energy_above_hull_meV_per_atom": 50, "cohesive_energy_eV_per_atom": 3.66, "band_gap_eV": 0.0, "states_at_fermi_level_per_eV_per_atom": 0.47, "unenhanced_sommerfeld_coefficient_mJ_per_K2_per_mol_of_atoms": 1.1, "density_g_per_cm3": 6.69, "volume_Å3_per_atom": 40.36, "magnetic_order": "none", "formation_energy_with_spin_orbit_eV_per_atom": -0.678, "band_gap_with_spin_orbit_eV": 0.0, "states_at_fermi_level_with_spin_orbit_per_eV_per_atom": 0.43, "dimensions_of_bonding": 3, "is_polar": false, "nearest_neighbours_Å": {"Ba–Pt": 3.15, "Ba–Au": 3.27}, "neighbours": {"Ba1": "1 Pt at 3.15 Å and 3 Au at 3.27 Å", "Ba2": "2 Pt at 3.21 Å and 3 Au (1 at 3.34 and 2 at 3.36 Å)", "Pt": "6 Ba (2 at 3.15 and 4 at 3.21 Å) [octahedron, angles 87 to 93°]", "Au": "6 Ba (3 at 3.27, 1 at 3.34 and 2 at 3.36 Å) [octahedron, angles 84 to 95°]"}, "shortest_distances_of_other_pairs_Å": {"Pt–Au": 3.92}, "lowest_mixture_of_other_formulas": [{"formula": "BaAu", "space_group": "Pnma", "share_of_atoms": 0.571, "formation_energy_eV_per_atom": -0.789, "structure_is_from": "the Materials Project"}, {"formula": "Ba2Pt", "space_group": "R-3m", "share_of_atoms": 0.429, "formation_energy_eV_per_atom": -0.723, "structure_is_from": "Alexandria"}], "energy_above_that_mixture_meV_per_atom": 50}, "structure": {"cell": {"a": 17.134, "b": 4.66, "c": 8.025, "beta": 118.15}, "sites": [["Ba", "4i", 0.1237, 0, 0.4404], ["Ba", "4i", 0.379, 0, 0.0308], ["Pt", "2a", 0, 0, 0], ["Au", "4i", 0.2593, 0, 0.2596]], "relaxed_in": "r²SCAN", "before_relaxation": {"source": "a calculated one from the Alexandria database", "space_group": "C2/m", "cell": {"a": 17.211, "b": 4.71, "c": 8.142, "beta": 118.12}, "sites": [["Ba", "4i", 0.1228, 0, 0.4389], ["Ba", "4i", 0.3783, 0, 0.0289], ["Pt", "2a", 0, 0, 0], ["Au", "4i", 0.2604, 0, 0.2616]]}}, "notes_on_the_results": {"notes": ["No lower state came from starting with parallel spins."]}, "run_times": {"relaxation_and_ground_state": ["The learned potential PET-MAD, first guess at the structure, which DFT may not use (7 atoms): 13 s on 4 vCPUs (AMD EPYC).", "Our DFT code, r²SCAN single point, 4 runs (7 atoms): from 10 s (135 k-points, light settings) to 36 s (135 k-points, spin-polarised, light settings) on 4 vCPUs, summing to 87 s.", "Our DFT code, r²SCAN relaxation, 2 runs (7 atoms): 13 s (135 k-points, 6 steps) and 26 s (324 k-points, 5 steps) on 16 vCPUs (AMD EPYC).", "Our DFT code, r²SCAN single point with band energies (7 atoms, 160 k-points, bands at 214 k-points): 16 s on 16 vCPUs (AMD EPYC).", "Our DFT code, r²SCAN single point with density of states (7 atoms, 80 k-points, 640-point k-mesh for the density of states): 15 s on 16 vCPUs (AMD EPYC).", "Our DFT code, r²SCAN+SOC single point with density of states (7 atoms, 80 k-points, 640-point k-mesh for the density of states): 22 s on 16 vCPUs (AMD EPYC).", "Together these used 31 vCPU-minutes."]}}